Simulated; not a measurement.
{"formula": "TlPbTiBr6", "space_group": "P1", "property": "band gap", "method": {"name": "HSE06, without phonons or spin–orbit coupling, but for the values that name the coupling", "program": "dft", "known_error": "In our tests on 44 magnetic insulators of 3d metals, HSE06 missed the measured gap, mostly an edge of absorption, by 0.7 eV on average, and was usually too wide."}, "notes": ["The least direct gap is taken within one spin.", "HSE06 can hold up moments and open a false gap in a compound that is really a metal, as many with one d electron or a mixed valence are.", "That is with the moments along c, and is only an estimate, since a magnet's band edges may be other states in the two methods.", "Coordinates of k are in the reciprocal axes of the conventional cell.", "The remaining notes are on the crystal's structure and ground state.", "r²SCAN+U+rVV10 can choose the wrong magnetic order, or give one to a crystal that really has none.", "A U can give moments to a compound with one d electron that really has none, as it does the metal SrVO₃, and VO₂, whose ions really pair.", "With a U, an order of the d orbitals can distort a crystal far more than it really does."], "caution": "The crystal's structure or ground state is in some doubt; see the notes after the results.", "values": {"band_gap_eV": 2.48, "gap_type": "indirect, but nearly direct", "valence_top_at": "zone-boundary point k = (0.5, 0, 0)", "conduction_bottom_at": "Γ", "least_direct_gap_eV": 2.49, "least_direct_gap_at": "zone-boundary point k = (0.5, 0, 0)", "band_gap_with_spin_orbit_eV": 2.44, "sizes_of_the_largest_moments_within_atomic_spheres_μB": {"Ti": 0.86}}, "structure": {"cell": {"a": 5.995, "b": 7.231, "c": 7.241, "alpha": 61, "beta": 89.59, "gamma": 88.81}, "sites": [["Tl", "1a", 0, 0, 0], ["Pb", "1a", 0.6859, 0.6745, 0.6752], ["Ti", "1a", 0.7715, 0.3397, 0.3338], ["Br", "1a", 0.0271, 0.4476, 0], ["Br", "1a", 0.0266, 0.5556, 0.4428], ["Br", "1a", 0.0311, 0.0019, 0.5556], ["Br", "1a", 0.5388, 0.6779, 0.0876], ["Br", "1a", 0.5457, 0.1001, 0.2467], ["Br", "1a", 0.5475, 0.2576, 0.6739]], "relaxed_in": "r²SCAN+U+rVV10 (U = 1.4 eV on Ti)", "starting_structure": "a calculated one from the Alexandria database"}, "ground_state": {"method": "r²SCAN+U+rVV10", "program": "dft", "energy_above_hull_meV_per_atom": 23, "band_gap_eV": 1.65, "band_gap_with_spin_orbit_eV": 1.61, "magnetic_order": "ferromagnetic", "kind_of_order_is_decided_in_this_method": false}, "notes_on_the_results": {"notes": ["Both edges belong to the majority spin.", "The gap with spin–orbit coupling is HSE06's, less the 0.04 eV that the coupling takes from the gap in r²SCAN+U+rVV10 on this structure.", "The remaining notes are on the crystal's structure and ground state.", "The crystal's relaxation moved far from the starting structure.", "The crystal's relaxation began in space group P312 with 9 atoms in the primitive cell, and didn't keep that symmetry.", "The magnetic order is undecided, since the lowest states are too close to rank with confidence.", "The gap depends on the order: in r²SCAN+U+rVV10 and on the same k-points, another state, with opposed spins and no net moment, has a gap that is 0.07 eV wider."]}, "run_times": {"this_property": ["HSE06 single point with band energies (9 atoms, 36 k-points, bands at 8 k-points, spin-polarised): 1.8 min on 16 vCPUs (Intel Xeon)."]}}